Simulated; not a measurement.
{"formula": "WNi2Rh6", "space_group": "C2/m", "property": "Bader charges", "method": {"name": "r²SCAN, with Bader's analysis of the density", "program": "our DFT code", "known_error": "In our tests on over 100 crystals, our DFT code's and VASP's mean charges of an element differed by 0.01 e in the median, and by about 0.3 e at most, in perchlorates, where our DFT code's match a calculation with all the electrons."}, "notes": ["Sites are numbered by element in the order of the structure's list, and are given only where an element's atoms differ by 0.05 e or more.", "A Bader charge is not an oxidation state: in a salt it's usually smaller, and in an alloy it also counts how the atoms share the space.", "Our own script averages the atoms' charges, and gives any maximum of the density on a bond between two like atoms of a non-metal or metalloid to those atoms.", "Electrons between the atoms, as in an electride, count as an atom's unless the density has a maximum there.", "The values leave out spin–orbit coupling."], "caution": "The crystal's structure or ground state is in some doubt; see the notes after the results.", "values": {"mean_charges_e": {"W": 1.1, "Ni": 0.08, "Rh": -0.21}, "charges_of_unlike_sites_e": {"Rh1": -0.18, "Rh2": -0.37, "Rh3": -0.08}, "mean_basin_volumes_Å3": {"W": 12.9, "Ni": 10.6, "Rh": 14.2}}, "structure": {"cell": {"a": 8.348, "b": 3.774, "c": 7.936, "beta": 107.37}, "sites": [["W", "2a", 0, 0, 0], ["Ni", "4i", 0.3337, 0, 0.7795], ["Rh", "4i", 0.0047, 0, 0.3277], ["Rh", "4i", 0.336, 0, 0.1123], ["Rh", "4i", 0.335, 0, 0.448]], "relaxed_in": "r²SCAN", "starting_structure": "a calculated one from the Alexandria database"}, "ground_state": {"method": "r²SCAN", "program": "our DFT code", "energy_above_hull_meV_per_atom": 49, "magnetic_order": "ferromagnetic", "kind_of_order_is_decided_in_this_method": false}, "notes_on_the_results": {"notes": ["The remaining notes are on the crystal's structure and ground state.", "The magnetic order is undecided, since the lowest states are too close to rank with confidence. DFT often gives a metal weak moments that the real one lacks, so this one's may not be real."]}, "run_times": {"this_property": ["Our DFT code, r²SCAN single point with Bader charges (9 atoms, 864 k-points, spin-polarised): 96 s on 16 vCPUs (AMD EPYC)."]}}